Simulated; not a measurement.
{"material": "amorphous Al₇₀Mg₃₀ oxide", "family": "silicate glasses and oxynitrides", "design": {"base": "Al", "second": "Mg", "second_percent": 30, "third": null, "third_percent": 0, "fourth": null, "fourth_percent": 0, "nitrogen": 0}, "nominal_atomic_percent": {"Al": 29.79, "Mg": 12.77, "O": 57.45}, "method": "One cell of this glass, which learned potentials quenched from the melt and DFT then relaxed. One cell's values scatter about the glass's. Springs kept the hot anions from pairing. So fast a quench leaves more disorder than a real glass has, and the composition may really crystallise or unmix. VASP then calculated the cells in r²SCAN+rVV10 at one k-point, without spin. A cell counts as relaxed if no force is over 0.15 eV/Å. A learned potential proposes how the ions follow a strain or a field, and directions in which it slides are pinned. That can leave one cell's modulus a fifth too high. The moduli are Voigt's averages, an upper bound. Neighbours are counted within 1.32 times the cation's usual distance to its three nearest anions, and their means are over the cations. The mean bond length averages each kind of bond's median. The formation energy is from the elements' crystals and molecules, whose runs had their own cutoff and k-meshes, with no correction. The electrons' responses are plain r²SCAN's. The spectrum is of independent electrons on a finer mesh, with the empty bands raised by HSE06's shift. Tauc's line is fitted where α is 30,000 to 200,000 per cm, and no gap is given where it ends well below the cells' lowest transitions. The index is at 633 nm, from ε∞ in a finite field, with that spectrum's dispersion.", "check_against_measurements": {"summary": "Against measurements on dense films and bulk glasses of oxides and oxynitrides, this method's mean error, and its root-mean-square error in a change, were: density 1% low and 5% (45 cases); Young's modulus 18% low and 21% (29 cases); index 1% high and 3% (34 cases); dielectric constant κ 3% low and 37% (76 cases); Tauc gap 13% low and 23% (31 cases, and 1 with no value). Over amorphous materials of all sorts, they were 1% high and 2% for 50 bond lengths, and 1% high and 13% for 53 coordination numbers. No formation energy or thermal conductivity was compared.", "properties": {"density": {"bar": "met", "least_change_taken_as_resolved": "12%"}, "Young's modulus": {"bar": "missed, with an error in a change of 21% (23% among films), against a bar of 11% and 64% for predicting no change", "least_change_taken_as_resolved": "26%"}, "refractive index": {"bar": "missed, with an error in a change of 4.1% among films, against a bar of 3.5% and 19% for predicting no change", "least_change_taken_as_resolved": "7%"}, "dielectric constant κ": {"bar": "missed, with an error in a change of 37% (45% among films), against a bar of 15% and 90% for predicting no change", "least_change_taken_as_resolved": "45%"}, "Tauc gap": {"bar": "missed, with an error in a change of 23%, against a bar of 9% and 39% for predicting no change", "least_change_taken_as_resolved": "26%"}, "mean bond length": {"bar": "missed, with an error in a change of 2.7% among films, against a bar of 2% and 22% for predicting no change", "least_change_taken_as_resolved": "4%"}, "mean coordination number": {"bar": "missed, with an error in a change of 13% (15% among films), against a bar of 10% and 69% for predicting no change", "least_change_taken_as_resolved": "17%"}}}, "atoms_in_the_cell": {"Al": 30, "Mg": 13, "O": 58}, "density_g_per_cm3": 3.033, "youngs_modulus_gpa": 137.89, "mean_coordination": 4.581, "mean_bond_length_angstrom": 1.869, "formation_energy_ev_per_atom": -3.159, "static_dielectric_constant": 8.365, "refractive_index": 1.659, "tauc_gap_ev": 5.206, "bulk_modulus_gpa": 108.261, "shear_modulus_gpa": 53.54, "electronic_dielectric_constant": 2.71, "hse06_gap_between_levels_at_gamma_ev": 5.522, "failures": [], "structure_from_the_learned_potential": {"cubic_cell_side_angstrom": 10.407, "positions_angstrom": {"Al": [[1.394, 2.651, 9.066], [4.996, 4.167, 1.399], [5.541, 5.384, 6.214], [8.483, 5.139, 5.225], [6.495, 2.992, 6.682], [8.461, 1.016, 1.063], [0.423, 5.184, 8.361], [0.94, 4.116, 4.136], [10.291, 3.339, 1.664], [4.101, 7.417, 8.061], [5.519, 1.014, 5.262], [1.992, 6.673, 2.683], [2.491, 8.671, 5.96], [6.776, 1.305, 8.672], [0.593, 10.093, 10.306], [4.672, 8.475, 3.424], [5.215, 0.259, 1.23], [0.637, 0.125, 7.378], [6.18, 6.014, 3.363], [7.379, 3.416, 10.194], [8.794, 5.554, 0.209], [9.707, 2.756, 6.671], [2.828, 5.401, 10.15], [5.912, 9.292, 9.356], [0.338, 8.972, 3.83], [2.613, 2.548, 1.734], [3.375, 8.139, 0.603], [9.889, 7.494, 6.379], [8.552, 8.712, 8.65], [10.384, 0.929, 2.981]], "Mg": [[6.634, 7.358, 1.005], [0.291, 7.501, 0.54], [2.142, 5.617, 6.032], [4.103, 3.527, 4.588], [7.28, 9.645, 3.362], [9.368, 6.375, 3.03], [3.933, 0.459, 8.089], [7.349, 3.086, 3.154], [8.088, 0.059, 6.42], [7.145, 6.336, 8.331], [2.366, 1.914, 6.17], [3.245, 0.293, 3.48], [4.342, 3.449, 8.512]], "O": [[6.74, 10.205, 5.106], [4.602, 9.049, 8.22], [10.15, 6.066, 9.673], [9.687, 9.431, 7.165], [5.004, 8.897, 0.573], [8.023, 1.725, 9.942], [8.99, 2.125, 2.496], [3.43, 7.718, 2.37], [10.38, 3.454, 8.163], [6.275, 2.616, 4.792], [3.755, 3.636, 2.565], [2.926, 7.212, 6.823], [0.757, 0.864, 9.009], [4.062, 4.166, 10.335], [3.833, 1.479, 4.918], [7.246, 4.779, 6.447], [7.348, 10.039, 8.294], [7.062, 7.96, 9.589], [1.127, 2.511, 2.937], [2.883, 2.16, 8.181], [9.285, 9.978, 3.693], [1.858, 5.731, 4.103], [10.201, 0.528, 1.207], [10.342, 4.709, 2.754], [2.073, 4.683, 8.747], [6.318, 7.781, 3.219], [3.638, 8.943, 4.725], [0.825, 8.333, 5.396], [5.587, 1.311, 7.078], [5.073, 10.129, 2.967], [7.621, 5.022, 3.66], [5.599, 5.765, 1.746], [8.102, 2.05, 6.9], [0.422, 6.057, 6.889], [9.075, 6.767, 4.941], [1.36, 2.978, 0.472], [4.789, 3.875, 6.625], [5.432, 6.467, 7.52], [8.554, 7.323, 7.543], [1.897, 6.102, 1.03], [2.306, 10.113, 6.973], [9.755, 3.889, 5.282], [9.047, 3.859, 0.547], [0.4, 1.465, 6.278], [5.442, 0.636, 9.77], [7.097, 0.073, 1.549], [0.49, 7.683, 2.638], [5.016, 5.605, 4.591], [1.362, 10.351, 3.504], [6.422, 3.137, 1.339], [1.873, 8.964, 0.273], [7.307, 5.174, 9.809], [3.625, 6.928, 9.691], [9.761, 8.936, 9.887], [8.554, 6.817, 1.364], [2.159, 3.685, 5.398], [6.352, 3.073, 8.655], [3.54, 1.093, 1.507]]}}, "structure_relaxed_by_dft": {"cubic_cell_side_angstrom": 10.398, "positions_angstrom": {"Al": [[1.387, 2.646, 9.062], [4.986, 4.162, 1.397], [5.534, 5.383, 6.21], [8.475, 5.134, 5.216], [6.485, 2.988, 6.674], [8.461, 1.016, 1.057], [0.42, 5.183, 8.35], [0.94, 4.115, 4.135], [10.285, 3.338, 1.663], [4.09, 7.409, 8.063], [5.509, 1.004, 5.258], [1.992, 6.663, 2.683], [2.487, 8.659, 5.958], [6.776, 1.307, 8.653], [0.598, 10.089, 10.3], [4.671, 8.466, 3.429], [5.217, 0.266, 1.224], [0.634, 0.124, 7.37], [6.179, 6.01, 3.356], [7.371, 3.414, 10.182], [8.79, 5.549, 0.213], [9.696, 2.752, 6.662], [2.819, 5.397, 10.145], [5.916, 9.289, 9.346], [0.339, 8.966, 3.829], [2.606, 2.548, 1.734], [3.384, 8.141, 0.605], [9.873, 7.489, 6.365], [8.551, 8.702, 8.636], [10.376, 0.931, 2.985]], "Mg": [[6.628, 7.344, 0.999], [0.285, 7.498, 0.547], [2.135, 5.605, 6.037], [4.091, 3.523, 4.587], [7.276, 9.636, 3.359], [9.361, 6.369, 3.024], [3.93, 0.458, 8.089], [7.342, 3.075, 3.149], [8.079, 0.049, 6.406], [7.136, 6.329, 8.323], [2.367, 1.908, 6.165], [3.245, 0.295, 3.469], [4.333, 3.451, 8.499]], "O": [[6.728, 10.183, 5.104], [4.601, 9.039, 8.217], [10.141, 6.066, 9.663], [9.677, 9.42, 7.162], [5.012, 8.893, 0.57], [8.019, 1.726, 9.926], [8.982, 2.123, 2.498], [3.427, 7.716, 2.366], [10.372, 3.451, 8.153], [6.269, 2.605, 4.787], [3.749, 3.633, 2.568], [2.908, 7.205, 6.831], [0.754, 0.868, 8.998], [4.053, 4.16, 10.326], [3.828, 1.476, 4.912], [7.237, 4.771, 6.438], [7.345, 10.031, 8.282], [7.065, 7.957, 9.581], [1.127, 2.508, 2.935], [2.878, 2.16, 8.179], [9.278, 9.972, 3.692], [1.862, 5.73, 4.111], [10.198, 0.534, 1.207], [10.339, 4.709, 2.752], [2.075, 4.69, 8.73], [6.316, 7.775, 3.212], [3.642, 8.937, 4.73], [0.824, 8.327, 5.394], [5.577, 1.31, 7.073], [5.064, 10.116, 2.957], [7.616, 5.013, 3.649], [5.596, 5.756, 1.741], [8.091, 2.045, 6.899], [0.412, 6.053, 6.876], [9.054, 6.769, 4.928], [1.359, 2.976, 0.471], [4.781, 3.871, 6.611], [5.412, 6.44, 7.536], [8.535, 7.316, 7.526], [1.886, 6.083, 1.036], [2.304, 10.103, 6.971], [9.746, 3.884, 5.274], [9.036, 3.855, 0.55], [0.398, 1.461, 6.268], [5.443, 0.638, 9.757], [7.092, 0.079, 1.545], [0.494, 7.676, 2.638], [5.016, 5.611, 4.586], [1.367, 10.339, 3.492], [6.411, 3.129, 1.335], [1.881, 8.959, 0.263], [7.301, 5.172, 9.803], [3.619, 6.923, 9.695], [9.758, 8.932, 9.877], [8.548, 6.815, 1.364], [2.155, 3.675, 5.396], [6.34, 3.075, 8.645], [3.55, 1.102, 1.497]]}}, "run_times": ["melt and quench on the learned potential PET-MAD-S 1.6 (with VASP's single points, to correct its pressure), 6 runs (99 to 101 atoms): 5,243 to 6,718 s each on 4 vCPUs (AMD EPYC, Intel Xeon).", "r²SCAN+rVV10 relaxation in VASP, 6 runs (99 to 101 atoms): 217 to 277 s each on 16 vCPUs (AMD EPYC).", "r²SCAN response to a field in VASP, 4 runs (101 atoms): 596 to 1,041 s each on 16 vCPUs (AMD EPYC).", "r²SCAN+rVV10 force constants in VASP, 4 runs (101 atoms): 514 to 866 s each on 16 vCPUs (AMD EPYC).", "r²SCAN+rVV10 elastic constants in VASP, 6 runs (99 to 101 atoms): 547 to 1,217 s each on 16 vCPUs (AMD EPYC, Intel Xeon).", "HSE06 levels in VASP, 4 runs (101 atoms): 83 to 197 s each on 16 vCPUs (AMD EPYC, Intel Xeon).", "r²SCAN optical spectrum in VASP, 4 runs (101 atoms): 398 to 662 s each on 16 vCPUs (AMD EPYC)."]}